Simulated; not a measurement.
{"formula": "ZnSnSbAs", "space_group": "Cc", "property": "infrared spectrum", "method": {"name": "r²SCAN+rVV10, from the harmonic vibrations at Γ and the Born charges, with the response to a field in r²SCAN", "program": "dft", "known_error": "In our tests of r²SCAN on 200 measured infrared and Raman lines of 41 crystals, half of the frequencies were within 1.6% and nine in ten within 7%, soft ones worst, but no intensity was compared with a measurement."}, "notes": ["By symmetry, the optical modes are 10A′ + 11A″, seen in both Raman and infrared spectra.", "Only a few kinds of bond are examined in naming a mode's motion, so it may also stretch others.", "The lines are at their harmonic, transverse frequencies. Stability away from Γ wasn't calculated. Intensities are areas, averaged over directions and for a mole of the formula as it's written. A relative one has the largest as 100. Brackets give the direction of the field that is absorbed. Only the main shares of the kinetic energy are given.", "The remaining notes are on the crystal's structure and ground state.", "The ground state's two gaps alone don't show whether spin–orbit coupling has inverted the bands.", "With spin–orbit coupling a gap in r²SCAN+rVV10 is usually too narrow, unless the bands are inverted, so it needn't be nearer the real one than the gap without."], "caution": "Some of these results are doubtful; see the notes after them.", "structure": {"cell": {"a": 8.575, "b": 8.574, "c": 7.418, "beta": 125.18}, "sites": [["Zn", "4a", 0, 0.1393, 0], ["Sn", "4a", 0.025, 0.3851, 0.5], ["Sb", "4a", 0.1249, 0.1114, 0.7507], ["As", "4a", 0.1498, 0.3632, 0.2494]], "relaxed_in": "r²SCAN+rVV10", "starting_structure": "a calculated one from the Open Quantum Materials Database"}, "values": {"infrared_active_lines": 21, "strongest_line_cm-1": null}, "ground_state": {"method": "r²SCAN+rVV10", "program": "dft", "energy_above_hull_meV_per_atom": 12, "magnetic_order": "none"}, "notes_on_the_results": {"notes": ["In r²SCAN+rVV10 the least direct gap is only 0.18 eV, under our limit of 0.3 eV, below which the response to a field may not be converged. So the spectrum's numbers are only as calculated, and none but the number of lines counts as a value.", "The second strongest line, at 223 cm⁻¹, is 88% as strong as the strongest, so a small error could make them change places.", "The Born charges, as means over directions and each element's atoms, are 1.78 for Zn, 2.06 for Sn, −1.57 for Sb and −2.26 for As. A line's dipole needn't follow from the mean Born charges, since their principal values run from −2.12 to −1.10 for Sb.", "The highest longitudinal wave lies at 245 cm⁻¹.", "Spin–orbit coupling more than halves the gap in r²SCAN+rVV10, so these values, which leave it out, may be far off.", "The remaining notes are on the crystal's structure and ground state.", "In r²SCAN+rVV10, a gap as narrow as this crystal's is often half the real one, or less."]}, "run_times": {"this_property": ["r²SCAN+rVV10 finite-difference Γ-point phonons with their ground state (8 atoms, 180 k-points): 3.2 min on 16 vCPUs (AMD EPYC).", "r²SCAN DFPT permittivity and Born charges with their ground state (8 atoms, 180 k-points, 891-point k-mesh for the density and further k-points of its own for the field's response): 3.6 min on 16 vCPUs (AMD EPYC).", "Together these used 1.8 vCPU-hours."]}}